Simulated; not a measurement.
{"formula": "Rh3Cu", "space_group": "C2/m", "property": "electric field gradients and quadrupole couplings", "method": {"name": "r²SCAN", "program": "dft", "known_error": "In our tests on 74 crystals, 83 quadrupole couplings of various elements lay typically 10% from the measured ones, and within 25% four times in five, though small ones can be far off."}, "notes": ["The gradients are for atoms at rest. Vzz is the tensor's principal value of largest size. A coupling is the size of eQVzz/h, for the isotope's tabulated quadrupole moment Q (Stone, IAEA, INDC(NDS)-0833, 2021). A site's number counts its element's sites in the structure's order."], "caution": "Some of these results are doubtful; see the notes after them.", "values": {"sites": {"Rh1": {"Vzz_1e21_V_per_m2": -6.97, "asymmetry": 0.95}, "Rh2": {"Vzz_1e21_V_per_m2": -0.62, "asymmetry": 0.41}, "Cu": {"Vzz_1e21_V_per_m2": -0.76, "asymmetry": 0.49, "Vzz_axis": "towards a neighbouring Rh", "isotope": "63Cu", "quadrupole_coupling_size_MHz": 4.03, "highest_NQR_line_MHz": 2.1}}}, "structure": {"cell": {"a": 8.777, "b": 2.684, "c": 4.583, "beta": 100.43}, "sites": [["Rh", "2a", 0, 0, 0], ["Rh", "4i", 0.2511, 0, 0.7483], ["Cu", "2d", 0, 0.5, 0.5]], "relaxed_in": "r²SCAN", "starting_structure": "a calculated one from the Alexandria database"}, "ground_state": {"method": "r²SCAN", "program": "dft", "energy_above_hull_meV_per_atom": 36, "magnetic_order": "none"}, "notes_on_the_results": {"notes": ["By Löwdin's projections, Cu's d orbitals hold 9.70 electrons, and dxy + dx²−y² − (dxz + dyz)/2 − dz² is +0.01, with z along the axis of Vzz. These counts move charge from anions to cations, so they compare only between sites with like neighbours, and to about 0.03 electron. A positive imbalance makes Vzz more positive, but uneven p orbitals, which aren't counted, often outweigh it.", "At Rh1 and Rh2, a coarser mesh of k-points may change the gradient by up to a quarter, or by 0.04 × 10²¹ V/m² where it is small.", "Where the asymmetry is near 1, Vzz's sign and axis say little."]}, "run_times": {"this_property": ["r²SCAN single point with electric field gradients, 2 runs (4 atoms): 21 s (8,232 k-points) and 74 s (20,000 k-points) on 16 vCPUs (Intel Xeon).", "r²SCAN single point (4 atoms, 4,320 k-points): 22 s on 16 vCPUs (Intel Xeon).", "Together these used 31 vCPU-minutes."]}}